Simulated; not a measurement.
{"formula": "Sr2TiO4", "space_group": "P2_1/c", "property": "Seebeck coefficient against doping and temperature", "of": {"carriers": "holes"}, "method": {"name": "Boltzmann equation at a constant relaxation time, on r²SCAN's bands with spin–orbit coupling", "program": "The DFT code and BoltzTraP2 26.3.1", "known_error": "In our only tests with gaps over 1 eV in r²SCAN, on three oxides and TiCoSb, whose gaps reach 2.2 eV, it fell short of all 14 measured coefficients, typically by a third. Our checks add no k-points between the lines that a note describes, so a value can occasionally be off by several times what they show, above all where many bands cross near an edge, as in a supercell."}, "notes": ["Each mass is that of one parabolic band with as many holes and the same conductivity or Seebeck coefficient.", "The values without an axis are for grains of all orientations side by side. In so low a symmetry the axes are the conductivity's principal ones, which are found anew at each doping and temperature.", "While one sign of carrier conducts, the coefficient depends on how the relaxation time changes with energy, and not on its length. The second set of values has scattering in proportion to the density of states, which in doped crystals missed measurements by more, nearly always falling short, and sometimes had the wrong sign.", "Doping only moves the Fermi level in the static crystal's bands, which is crude at 10²¹ per cm³. Phonon drag and polarons are left out, and whether the crystal can be so doped or so heated isn't calculated.", "The remaining notes are on the crystal's structure and ground state.", "In a wide-gap oxide of Ti, V, Nb, Ta, Mo or W, the gap in r²SCAN is typically 0 to 15% below the measured edge of absorption, by our tests."], "caution": "Some of these results are doubtful; see the notes after them.", "values": {"net_doping_per_cm3": [1e+18, 1e+19, 1e+20, 1e+21], "seebeck_coefficient_microvolt_per_K": {"300 K": [716, 518, 322, 136], "600 K": [784, 586, 388, 191], "900 K": [821, 623, 424, 227]}, "seebeck_coefficient_with_scattering_by_density_of_states_microvolt_per_K": {"300 K": [657, 459, 264, 93], "600 K": [752, 554, 356, 167], "900 K": [801, 603, 405, 211]}, "seebeck_coefficient_by_axis_microvolt_per_K": {"best conducting": {"300 K": [693, 494, 334, 146], "600 K": [777, 578, 380, 178], "900 K": [799, 600, 402, 200]}, "second": {"300 K": [729, 530, 297, 104], "600 K": [761, 562, 364, 169], "900 K": [804, 606, 408, 212]}, "third": {"300 K": [832, 634, 441, 263], "600 K": [890, 691, 492, 290], "900 K": [907, 709, 510, 309]}}, "conductivity_over_relaxation_time_1e18_per_ohm_m_s": {"300 K": [0.0048, 0.047, 0.46, 3.8], "600 K": [0.003, 0.03, 0.29, 2.6], "900 K": [0.0022, 0.022, 0.22, 2.0]}, "conductivity_over_relaxation_time_by_axis_1e18_per_ohm_m_s": {"best conducting": {"300 K": [0.0068, 0.068, 0.66, 5.9], "600 K": [0.0044, 0.044, 0.43, 3.9], "900 K": [0.003, 0.03, 0.3, 2.7]}, "second": {"300 K": [0.0068, 0.068, 0.66, 4.8], "600 K": [0.0035, 0.035, 0.34, 2.9], "900 K": [0.0023, 0.023, 0.23, 2.1]}, "third": {"300 K": [0.00068, 0.0068, 0.068, 0.8], "600 K": [0.0011, 0.011, 0.11, 1.1], "900 K": [0.0013, 0.013, 0.13, 1.3]}}, "fermi_level_below_the_valence_band_top_eV": {"300 K": [-0.16, -0.1, -0.04, 0.04], "600 K": [-0.38, -0.26, -0.14, -0.01], "900 K": [-0.61, -0.43, -0.25, -0.06]}, "conductivity_mass_in_electron_masses": {"300 K": [5.9, 5.9, 6.1, 7.4], "600 K": [9.5, 9.5, 9.6, 11], "900 K": [13, 13, 13, 14]}, "seebeck_mass_in_electron_masses": {"300 K": [5.6, 5.6, 5.6, 5.3], "600 K": [4.7, 4.7, 4.7, 4.4], "900 K": [4.2, 4.2, 4.2, 4.0]}, "highest_power_factor_over_relaxation_time_1e10_W_per_m_K2_s": {"300 K": 7.6, "600 K": 9.6, "900 K": 10}, "doping_at_that_power_factor_per_cm3": {"300 K": 6e+20, "600 K": 1e+21, "900 K": 1e+21}, "seebeck_coefficient_at_that_power_factor_microvolt_per_K": {"300 K": 178, "600 K": 191, "900 K": 227}, "gap_of_these_bands_eV": 4.89}, "structure": {"cell": {"a": 5.956, "b": 7.296, "c": 11.12, "beta": 116.27}, "sites": [["Sr", "4e", 0.0107, 0.0014, 0.2974], ["Sr", "4e", 0.2877, 0.6541, 0.5668], ["Ti", "4e", 0.3548, 0.2176, 0.5832], ["O", "4e", 0.1425, 0.1651, 0.1366], ["O", "4e", 0.2648, 0.5175, 0.0547], ["O", "4e", 0.2839, 0.1667, 0.9249], ["O", "4e", 0.3147, 0.7443, 0.7991]], "relaxed_in": "r²SCAN", "starting_structure": "a guess, made by putting other elements into another crystal's structure, and relaxing or resizing it with learned potentials"}, "ground_state": {"method": "r²SCAN", "program": "dft", "energy_above_hull_meV_per_atom": 34, "magnetic_order": "none"}, "notes_on_the_results": {"notes": ["The holes are so heavy that they may hop rather than move in bands, which the calculation assumes.", "The bands have a gap of 4.89 eV, against a gap of 4.89 eV without spin–orbit coupling.", "Within 0.3 eV of their top, the valence bands have maxima at the zone-boundary point k = (0.5, 0, 0) (one valley), at the zone-boundary point k = (0, 0, 0.5) (one valley, 0.07 eV lower), at the zone-boundary point k = (0.5, 0, 0) (one valley, 0.08 eV lower), at a point near k = (0.3, 0, −0.05) (2 valleys, 0.17 eV lower) and further off at other points. Here k is in the reciprocal axes of the conventional cell. Valleys with a barrier of under 15 meV between them count as one. Where two bands cross, the interpolation can make the crossing look like a valley.", "The sums count the calculated bands' states within 1.2 eV of the band edges, with BoltzTraP2's limit on the Fermi function's argument (fd._FD_XMAX) set to 60. For the second set, our script finds the mean squared velocity at each energy in bins of 0.005 meV, on up to eight randomly shifted k-meshes.", "BoltzTraP2 interpolated the bands from 191 k-points that symmetry leaves distinct, and misses further points near the edges by about 1 meV. The crystal's lattice planes lie up to 10.0 Å apart, so each k-point near a band edge was put on a line of 12 across the zone, at right angles to those planes. As a check, the sums were repeated with lines of half as many, and with a Fourier series that is smoother from one line to the next, each time with other random shifts. That changes the given tables of Seebeck coefficients and conductivities by 4% or less, with a coefficient's size taken as at least 86 μV/K and at most 500.", "The highest power factor is sought among the dopings of 10¹⁷ to 10²¹ per cm³ that give the coefficient the carriers' own sign, and leave the Fermi level within 0.5 eV of the gap. At 600 and 900 K it is still rising at one of those limits.", "The remaining notes are on the crystal's structure and ground state.", "The crystal lies 34 meV per atom above another structure of this formula, a measured one (COD 1517788) in space group I4/mmm."]}, "run_times": {"this_property": ["r²SCAN+SOC single point with band energies, 2 runs (28 atoms, 24 k-points): 63 s (bands at 32 k-points) and 1.8 min (bands at 56 k-points) on 16 vCPUs (Intel Xeon).", "r²SCAN+SOC single point with band energies (28 atoms, 24 k-points, bands at 141 k-points): 2.0 min on 16 vCPUs (Intel Xeon).", "BoltzTraP2, band interpolation and Boltzmann transport, 3 runs (28 atoms, 34 bands): from 31 s (98 irreducible k-points) to 34 s (191 irreducible k-points) on 4 vCPUs (AMD EPYC), summing to 98 s.", "BoltzTraP2, band interpolation and search for valleys (28 atoms, 34 bands, 56 irreducible k-points): 2 s on 4 vCPUs (AMD EPYC).", "Together these used 85 vCPU-minutes."]}}